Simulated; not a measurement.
{"material": "amorphous Si₅₇Zr₂₂Mg₂₁ oxynitride with 5% N", "family": "silicate glasses and oxynitrides", "design": {"base": "Si", "second": "Mg", "second_percent": 21, "third": "Zr", "third_percent": 22, "fourth": null, "fourth_percent": 0, "nitrogen": 5}, "nominal_atomic_percent": {"Mg": 7.65, "N": 3.18, "O": 60.41, "Si": 20.75, "Zr": 8.01}, "method": "One cell of this glass, which learned potentials quenched from the melt and DFT then relaxed. One cell's values scatter about the glass's. Springs kept the hot anions from pairing. So fast a quench leaves more disorder than a real glass has, and the composition may really crystallise or unmix. VASP then calculated the cells in r²SCAN+rVV10 at one k-point, without spin. A cell counts as relaxed if no force is over 0.15 eV/Å. A learned potential proposes how the ions follow a strain or a field, and directions in which it slides are pinned. That can leave one cell's modulus a fifth too high. The moduli are Voigt's averages, an upper bound. Neighbours are counted within 1.32 times the cation's usual distance to its three nearest anions, and their means are over the cations. The mean bond length averages each kind of bond's median. The formation energy is from the elements' crystals and molecules, whose runs had their own cutoff and k-meshes, with no correction. The electrons' responses are plain r²SCAN's. The spectrum is of independent electrons on a finer mesh, with the empty bands raised by HSE06's shift. Tauc's line is fitted where α is 30,000 to 200,000 per cm, and no gap is given where it ends well below the cells' lowest transitions. The index is at 633 nm, from ε∞ in a finite field, with that spectrum's dispersion.", "check_against_measurements": {"summary": "Against measurements on dense films and bulk glasses of oxides and oxynitrides, this method's mean error, and its root-mean-square error in a change, were: density 1% low and 5% (45 cases); Young's modulus 18% low and 21% (29 cases); index 1% high and 3% (34 cases); dielectric constant κ 3% low and 37% (76 cases); Tauc gap 13% low and 23% (31 cases, and 1 with no value). Over amorphous materials of all sorts, they were 1% high and 2% for 50 bond lengths, and 1% high and 13% for 53 coordination numbers. No formation energy or thermal conductivity was compared.", "properties": {"density": {"bar": "met", "least_change_taken_as_resolved": "12%"}, "Young's modulus": {"bar": "missed, with an error in a change of 21% (23% among films), against a bar of 11% and 64% for predicting no change", "least_change_taken_as_resolved": "26%"}, "refractive index": {"bar": "missed, with an error in a change of 4.1% among films, against a bar of 3.5% and 19% for predicting no change", "least_change_taken_as_resolved": "7%"}, "dielectric constant κ": {"bar": "missed, with an error in a change of 37% (45% among films), against a bar of 15% and 90% for predicting no change", "least_change_taken_as_resolved": "57%"}, "Tauc gap": {"bar": "missed, with an error in a change of 23%, against a bar of 9% and 39% for predicting no change", "least_change_taken_as_resolved": "26%"}, "mean bond length": {"bar": "missed, with an error in a change of 2.7% among films, against a bar of 2% and 22% for predicting no change", "least_change_taken_as_resolved": "4%"}, "mean coordination number": {"bar": "missed, with an error in a change of 13% (15% among films), against a bar of 10% and 69% for predicting no change", "least_change_taken_as_resolved": "17%"}}}, "atoms_in_the_cell": {"Mg": 8, "N": 4, "O": 62, "Si": 22, "Zr": 8}, "density_g_per_cm3": 3.151, "youngs_modulus_gpa": 101.155, "mean_coordination": 4.632, "mean_bond_length_angstrom": 1.867, "formation_energy_ev_per_atom": -3.001, "bulk_modulus_gpa": 67.81, "shear_modulus_gpa": 40.418, "failures": [], "structure_from_the_learned_potential": {"cubic_cell_side_angstrom": 11.108, "positions_angstrom": {"Mg": [[6.882, 6.926, 3.397], [7.974, 0.673, 4.365], [1.652, 4.024, 9.722], [2.202, 9.964, 2.756], [1.585, 6.458, 2.774], [3.41, 6.305, 11.087], [5.597, 9.062, 1.166], [4.093, 5.419, 4.729]], "N": [[7.111, 10.899, 8.402], [6.27, 5.842, 8.911], [0.26, 8.529, 10.181], [0.114, 11.101, 10.519]], "O": [[7.71, 6.519, 0.02], [2.285, 10.531, 6.416], [0.792, 1.703, 6.912], [7.759, 2.493, 5.231], [8.121, 11.087, 2.494], [4.058, 8.879, 5.238], [2.33, 0.399, 1.133], [4.784, 10.322, 7.226], [2.57, 10.667, 9.669], [6.766, 8.432, 9.585], [9.646, 11.03, 5.246], [3.129, 0.585, 3.549], [8.72, 6.326, 2.475], [2.082, 4.48, 7.661], [1.743, 7.042, 0.878], [4.911, 6.931, 3.747], [7.059, 2.601, 0.167], [7.207, 8.616, 2.322], [2.977, 8.518, 7.77], [0.709, 10.865, 3.789], [1.01, 2.935, 4.601], [9.077, 1.742, 7.441], [6.814, 10.452, 0.091], [8.742, 8.639, 6.728], [9.433, 2.067, 10.445], [7.753, 6.58, 5.166], [8.647, 6.249, 7.745], [3.691, 2.667, 2.002], [4.901, 0.478, 1.441], [1.229, 6.065, 9.643], [4.237, 9.252, 2.524], [2.323, 8.066, 3.499], [0.541, 7.753, 7.549], [1.143, 3.333, 1.994], [7.187, 4.579, 3.65], [1.626, 6.422, 5.724], [10.361, 6.372, 0.385], [3.295, 2.266, 6.035], [2.811, 4.466, 0.3], [7.119, 10.88, 5.864], [2.974, 5.015, 2.975], [5.179, 7.267, 0.149], [3.743, 5.951, 9.178], [4.753, 3.789, 7.822], [11.021, 3.527, 8.608], [4.245, 6.029, 6.707], [5.282, 3.616, 5.145], [9.606, 9.155, 3.453], [0.268, 8.868, 5.256], [9.79, 3.314, 3.367], [8.41, 4.303, 9.554], [9.709, 3.995, 6.023], [5.699, 1.632, 6.912], [0.139, 5.28, 3.507], [8.909, 4.28, 0.892], [10.122, 6.63, 5.623], [9.488, 9.37, 0.95], [7.426, 3.981, 7.242], [1.566, 2.018, 10.052], [8.991, 9.864, 9.627], [10.792, 10.732, 7.896], [6.502, 1.974, 3.213]], "Si": [[0.265, 3.627, 3.317], [1.721, 0.515, 10.682], [8.919, 5.9, 0.907], [10.596, 10.009, 4.42], [8.685, 7.099, 6.371], [3.933, 8.234, 3.739], [8.536, 2.995, 6.593], [6.422, 6.987, 10.234], [4.825, 5.394, 8.106], [7.343, 9.941, 9.738], [6.625, 3.212, 4.238], [7.707, 5.104, 8.382], [0.592, 7.006, 10.819], [8.465, 3.282, 10.799], [4.706, 2.812, 6.539], [0.401, 7.45, 5.957], [6.111, 0.084, 7.103], [3.547, 1.076, 2.069], [10.276, 9.715, 10.685], [3.553, 9.524, 6.615], [2.684, 3.92, 1.8], [8.557, 9.505, 2.263]], "Zr": [[6.757, 1.074, 1.341], [0.598, 3.621, 6.715], [9.207, 5.155, 4.095], [10.744, 1.576, 9.0], [8.864, 10.554, 7.2], [2.282, 6.482, 7.775], [1.189, 9.609, 8.608], [1.894, 1.052, 5.253]]}}, "structure_relaxed_by_dft": {"cubic_cell_side_angstrom": 11.092, "positions_angstrom": {"Mg": [[6.857, 6.905, 3.399], [7.957, 0.682, 4.349], [1.677, 4.012, 9.704], [2.202, 9.945, 2.755], [1.566, 6.445, 2.744], [3.434, 6.302, 11.089], [5.584, 9.069, 1.181], [4.066, 5.404, 4.722]], "N": [[7.104, 10.905, 8.391], [6.263, 5.834, 8.912], [0.252, 8.512, 10.148], [0.124, 11.09, 10.504]], "O": [[7.723, 6.529, 0.011], [2.28, 10.513, 6.419], [0.778, 1.702, 6.899], [7.741, 2.496, 5.223], [8.122, 11.074, 2.488], [4.048, 8.859, 5.231], [2.337, 0.397, 1.143], [4.784, 10.299, 7.219], [2.574, 10.625, 9.671], [6.77, 8.426, 9.542], [9.636, 11.028, 5.234], [3.136, 0.586, 3.563], [8.703, 6.334, 2.479], [2.093, 4.46, 7.648], [1.763, 7.043, 0.856], [4.892, 6.908, 3.736], [7.028, 2.623, 0.164], [7.187, 8.605, 2.33], [2.976, 8.494, 7.761], [0.713, 10.851, 3.781], [1.002, 2.942, 4.599], [9.065, 1.749, 7.433], [6.812, 10.43, 0.096], [8.739, 8.638, 6.712], [9.409, 2.059, 10.449], [7.731, 6.563, 5.167], [8.648, 6.248, 7.739], [3.703, 2.657, 1.986], [4.909, 0.448, 1.452], [1.212, 6.046, 9.613], [4.206, 9.234, 2.521], [2.298, 8.037, 3.508], [0.539, 7.729, 7.535], [1.139, 3.298, 1.982], [7.165, 4.581, 3.635], [1.617, 6.38, 5.714], [10.368, 6.362, 0.407], [3.272, 2.275, 6.03], [2.803, 4.463, 0.297], [7.116, 10.87, 5.853], [2.95, 4.996, 2.974], [5.187, 7.275, 0.152], [3.735, 5.947, 9.177], [4.745, 3.784, 7.824], [11.013, 3.532, 8.607], [4.236, 6.02, 6.699], [5.265, 3.614, 5.139], [9.601, 9.132, 3.448], [0.268, 8.863, 5.262], [9.76, 3.291, 3.364], [8.419, 4.298, 9.538], [9.694, 3.999, 6.019], [5.685, 1.632, 6.892], [0.128, 5.264, 3.478], [8.901, 4.283, 0.9], [10.104, 6.627, 5.6], [9.472, 9.344, 0.943], [7.405, 3.987, 7.233], [1.579, 2.01, 10.033], [8.984, 9.877, 9.609], [10.791, 10.725, 7.884], [6.484, 1.965, 3.205]], "Si": [[0.254, 3.608, 3.301], [1.73, 0.508, 10.675], [8.917, 5.906, 0.913], [10.58, 9.997, 4.414], [8.672, 7.096, 6.36], [3.913, 8.209, 3.736], [8.517, 3.001, 6.583], [6.427, 6.993, 10.217], [4.82, 5.39, 8.102], [7.333, 9.938, 9.717], [6.604, 3.211, 4.225], [7.702, 5.105, 8.377], [0.596, 6.998, 10.792], [8.448, 3.288, 10.792], [4.689, 2.812, 6.533], [0.404, 7.433, 5.94], [6.103, 0.089, 7.091], [3.559, 1.066, 2.08], [10.266, 9.704, 10.667], [3.552, 9.503, 6.61], [2.678, 3.9, 1.794], [8.543, 9.486, 2.259]], "Zr": [[6.758, 1.077, 1.327], [0.595, 3.626, 6.701], [9.188, 5.148, 4.086], [10.728, 1.587, 9.0], [8.86, 10.556, 7.193], [2.274, 6.459, 7.773], [1.195, 9.593, 8.584], [1.877, 1.048, 5.252]]}}, "run_times": ["melt and quench on the learned potential PET-MAD-S 1.6 (with VASP's single points, to correct its pressure), 6 runs (97 to 104 atoms): 5,124 to 6,681 s each on 4 vCPUs (AMD EPYC, Intel Xeon).", "r²SCAN+rVV10 relaxation in VASP, 6 runs (97 to 104 atoms): 187 to 1,263 s each on 16 vCPUs (AMD EPYC, Intel Xeon).", "r²SCAN response to a field in VASP, 4 runs (97 to 101 atoms): 1,317 to 1,796 s each on 16 vCPUs (AMD EPYC).", "r²SCAN+rVV10 force constants in VASP, 4 runs (97 to 101 atoms): 469 to 1,037 s each on 16 vCPUs (AMD EPYC, Intel Xeon).", "r²SCAN+rVV10 elastic constants in VASP, 6 runs (97 to 104 atoms): 626 to 1,644 s each on 16 vCPUs (AMD EPYC, Intel Xeon).", "HSE06 levels in VASP, 4 runs (97 to 101 atoms): 158 to 288 s each on 16 vCPUs (AMD EPYC).", "r²SCAN optical spectrum in VASP, 4 runs (97 to 101 atoms): 516 to 849 s each on 16 vCPUs (AMD EPYC, Intel Xeon)."]}